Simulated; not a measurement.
{"formula": "Zn5SeS4", "space_group": "I-4m2", "property": "electronic permittivity and Born charges", "method": {"name": "HSE06 perturbation theory, with the ions held, on the structure from r²SCAN", "program": "dft", "known_error": "In our tests of HSE06 on 19 crystals without moments, the electronic permittivity was typically 2% from the measured one, and at worst 35% too low."}, "notes": ["Those differ slightly, which adds to the error of any difference between the runs, and can by itself fail a check.", "The indices and the reflectance, at normal incidence, hold well below the gap and above the vibrations, and the polarisability is by Clausius and Mossotti's relation. A single permittivity is a mean over directions, and the single index and the reflectance follow from the mean electronic permittivity. The principal indices are listed lowest first, and the birefringence is their spread.", "Tensors have x along a and y in the plane of a and b, and a Born tensor is that of the atom at its site's listed position, with a row for each direction of the field. An element's sites are numbered in the structure's order.", "The structure's stability wasn't tested in HSE06.", "The remaining notes are on the crystal's structure and ground state.", "The gap in r²SCAN is typically 20 to 30% too narrow, by our tests."], "caution": "Some of these results are doubtful; see the notes after them.", "structure": {"cell": {"a": 3.851, "c": 27.201}, "sites": [["Zn", "2a", 0, 0, 0], ["Zn", "4e", 0, 0, 0.1957], ["Zn", "4e", 0, 0, 0.4022], ["Se", "2c", 0, 0.5, 0.25], ["S", "4f", 0, 0.5, 0.0489], ["S", "4f", 0, 0.5, 0.6468]], "relaxed_in": "r²SCAN", "starting_structure": "a calculated one from the Materials Project"}, "values": {"electronic_permittivity": 5.31, "refractive_index": 2.3, "principal_refractive_indices": [2.303, 2.304, 2.304], "birefringence": 0.001, "reflectance_below_the_gap": 0.156, "electronic_polarisability_Å3_per_formula_unit": 28.4, "electronic_permittivity_tensor": [[5.31, 0, 0], [0, 5.31, 0], [0, 0, 5.3]], "born_charges_e": [{"site": "Zn1", "mean": 2.04, "tensor": [[2.03, 0, 0], [0, 2.03, 0], [0, 0, 2.06]]}, {"site": "Zn2", "mean": 1.98, "tensor": [[1.97, 0, 0], [0, 2.0, 0], [0, 0, 1.96]]}, {"site": "Zn3", "mean": 2.04, "tensor": [[2.04, 0, 0], [0, 2.03, 0], [0, 0, 2.05]]}, {"site": "Se", "mean": -1.84, "tensor": [[-1.82, 0, 0], [0, -1.82, 0], [0, 0, -1.89]]}, {"site": "S1", "mean": -2.05, "tensor": [[-2.04, 0, 0], [0, -2.04, 0], [0, 0, -2.06]]}, {"site": "S2", "mean": -2.07, "tensor": [[-2.08, 0, 0], [0, -2.09, 0], [0, 0, -2.04]]}]}, "ground_state": {"method": "r²SCAN", "program": "dft", "energy_above_hull_meV_per_atom": 6, "magnetic_order": "none"}, "notes_on_the_results": {"notes": ["The field's k-mesh was a little too coarse. So HSE06's response is corrected by two thirds of the change that r²SCAN shows from that mesh to a converged one, since HSE06's electronic permittivity changed by about that share in our tests. Uncorrected, the mean electronic permittivity is 5.17."]}, "run_times": {"this_property": ["HSE06 single point (10 atoms, 25 k-points): 10 s on 16 vCPUs (AMD EPYC).", "HSE06 DFPT permittivity and Born charges with their ground state (10 atoms, 25 k-points): 5.2 min on 16 vCPUs (AMD EPYC).", "r²SCAN DFPT permittivity and Born charges with their ground state (10 atoms, 25 k-points): 66 s on 4 vCPUs (AMD EPYC).", "r²SCAN DFPT permittivity and Born charges with their ground state (10 atoms, 81 k-points, 81-point k-mesh for the density and further k-points of its own for the field's response): 19 s on 16 vCPUs (AMD EPYC).", "Together these used 95 vCPU-minutes."]}}